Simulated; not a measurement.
{"formula": "SrNb2O6", "space_group": "P2_1/c", "property": "Seebeck coefficient against doping and temperature", "of": {"carriers": "electrons"}, "method": {"name": "Boltzmann equation at a constant relaxation time, on r²SCAN's bands with spin–orbit coupling", "program": "The DFT code and BoltzTraP2 26.3.1", "known_error": "In our only tests with gaps over 1 eV in r²SCAN, on three oxides and TiCoSb, whose gaps reach 2.2 eV, it fell short of all 14 measured coefficients, typically by a third. Our checks add no k-points between the lines that a note describes, so a value can occasionally be off by several times what they show, above all where many bands cross near an edge, as in a supercell."}, "notes": ["Each mass is that of one parabolic band with as many electrons and the same conductivity or Seebeck coefficient.", "The values without an axis are for grains of all orientations side by side. In so low a symmetry the axes are the conductivity's principal ones, which are found anew at each doping and temperature.", "While one sign of carrier conducts, the coefficient depends on how the relaxation time changes with energy, and not on its length. The second set of values has scattering in proportion to the density of states, which in doped crystals missed measurements by more, nearly always falling short, and sometimes had the wrong sign.", "Doping only moves the Fermi level in the static crystal's bands, which is crude at 10²¹ per cm³. Phonon drag and polarons are left out, and whether the crystal can be so doped or so heated isn't calculated.", "The remaining notes are on the crystal's structure and ground state.", "In a wide-gap oxide of Ti, V, Nb, Ta, Mo or W, the gap in r²SCAN is typically 0 to 15% below the measured edge of absorption, by our tests."], "caution": "Some of these results are doubtful; see the notes after them.", "values": {"net_doping_per_cm3": [1e+18, 1e+19, 1e+20, 1e+21], "seebeck_coefficient_microvolt_per_K": {"300 K": [-638, -441, -247, -89], "600 K": [-726, -528, -331, -145], "900 K": [-769, -571, -373, -180]}, "seebeck_coefficient_with_scattering_by_density_of_states_microvolt_per_K": {"300 K": [-592, -395, -201, -52], "600 K": [-677, -479, -283, -113], "900 K": [-730, -532, -336, -154]}, "seebeck_coefficient_by_axis_microvolt_per_K": {"best conducting": {"300 K": [-645, -447, -254, -102], "600 K": [-742, -544, -347, -161], "900 K": [-785, -587, -388, -193]}, "second": {"300 K": [-635, -437, -242, null], "600 K": [-702, -504, -306, null], "900 K": [-741, -543, -344, null]}, "third": {"300 K": [-615, -417, -222, -51], "600 K": [-678, -479, -282, -86], "900 K": [-711, -512, -314, -116]}}, "conductivity_over_relaxation_time_1e18_per_ohm_m_s": {"300 K": [0.013, 0.13, 1.4, 15], "600 K": [0.014, 0.14, 1.4, 14], "900 K": [0.014, 0.14, 1.4, 13]}, "conductivity_over_relaxation_time_by_axis_1e18_per_ohm_m_s": {"best conducting": {"300 K": [0.023, 0.23, 2.4, 29], "600 K": [0.027, 0.27, 2.7, 29], "900 K": [0.028, 0.28, 2.8, 29]}, "second": {"300 K": [0.013, 0.13, 1.3, 13], "600 K": [0.012, 0.12, 1.2, null], "900 K": [0.01, 0.1, 1.0, null]}, "third": {"300 K": [0.0042, 0.042, 0.41, 3.2], "600 K": [0.0033, 0.033, 0.32, 2.4], "900 K": [0.0025, 0.025, 0.24, 1.9]}}, "fermi_level_above_the_conduction_band_bottom_eV": {"300 K": [-0.12, -0.06, 0.0, 0.12], "600 K": [-0.3, -0.18, -0.06, 0.1], "900 K": [-0.5, -0.33, -0.14, 0.07]}, "conductivity_mass_in_electron_masses": {"300 K": [2.1, 2.1, 2.0, 1.9], "600 K": [2.0, 2.0, 2.0, 2.0], "900 K": [2.1, 2.1, 2.1, 2.1]}, "seebeck_mass_in_electron_masses": {"300 K": [3.1, 3.1, 3.1, 3.1], "600 K": [3.0, 3.0, 3.0, 2.9], "900 K": [2.8, 2.8, 2.8, 2.7]}, "highest_power_factor_over_relaxation_time_1e10_W_per_m_K2_s": {"300 K": 13, "600 K": 29, "900 K": 43}, "doping_at_that_power_factor_per_cm3": {"300 K": 6e+20, "600 K": 9e+20, "900 K": 1e+21}, "seebeck_coefficient_at_that_power_factor_microvolt_per_K": {"300 K": -116, "600 K": -156, "900 K": -180}, "gap_of_these_bands_eV": 3.53}, "structure": {"cell": {"a": 7.717, "b": 5.601, "c": 11.046, "beta": 90.32}, "sites": [["Sr", "4e", 0.2499, 0.0352, 0.0391], ["Nb", "4e", 0.0122, 0.5258, 0.144], ["Nb", "4e", 0.4765, 0.0336, 0.3573], ["O", "4e", 0.0336, 0.7187, 0.9743], ["O", "4e", 0.0483, 0.6373, 0.712], ["O", "4e", 0.2486, 0.1408, 0.3711], ["O", "4e", 0.2508, 0.0328, 0.6462], ["O", "4e", 0.4491, 0.6421, 0.7129], ["O", "4e", 0.4668, 0.7195, 0.9743]], "relaxed_in": "r²SCAN", "starting_structure": "a measured one from the Crystallography Open Database"}, "ground_state": {"method": "r²SCAN", "program": "dft", "energy_above_hull_meV_per_atom": 0, "magnetic_order": "none"}, "notes_on_the_results": {"notes": ["The bands have a gap of 3.53 eV, against a gap of 3.53 eV without spin–orbit coupling.", "Within 0.3 eV of their bottom, the conduction bands have minima at Γ (one valley), at Γ (one valley, 0.07 eV higher), at the zone-boundary point k = (0, 0.5, 0) (one valley, 0.14 eV higher) and at a point near k = (0.02, 0, 0.36) (2 valleys, 0.28 eV higher). Here k is in the reciprocal axes of the conventional cell. Valleys with a barrier of under 15 meV between them count as one. Where two bands cross, the interpolation can make the crossing look like a valley.", "The sums count the calculated bands' states within 1.2 eV of the band edges, with BoltzTraP2's limit on the Fermi function's argument (fd._FD_XMAX) set to 60. For the second set, our script finds the mean squared velocity at each energy in bins of 0.005 meV, on up to eight randomly shifted k-meshes.", "BoltzTraP2 interpolated the bands from 365 k-points that symmetry leaves distinct, and misses further points near the edges by about 1 meV. The crystal's lattice planes lie up to 11.0 Å apart, so each k-point near a band edge was put on a line of 12 across the zone, at right angles to those planes. As a check, the sums were repeated with lines of half as many, and with a Fourier series that is smoother from one line to the next, each time with other random shifts. That changes the given tables of Seebeck coefficients and conductivities by 5% or less, with a coefficient's size taken as at least 86 μV/K and at most 500. Any that it changes by over 5%, or doesn't give, is null, as is an axis's coefficient wherever its conductivity is. So is any mass or power factor that rests on one, or itself changes by over 10%, or whose best doping isn't settled.", "The highest power factor is sought among the dopings of 10¹⁷ to 10²¹ per cm³ that give the coefficient the carriers' own sign, and leave the Fermi level within 0.5 eV of the gap. At 900 K it is still rising at one of those limits."]}, "run_times": {"this_property": ["r²SCAN+SOC single point with band energies, 5 runs (36 atoms, 24 k-points): from 32 s (bands at 10 k-points) to 5.4 min (bands at 115 k-points) on 16 vCPUs, summing to 11 min.", "BoltzTraP2, band interpolation and Boltzmann transport, 3 runs (36 atoms, 38 bands): from 30 s (197 irreducible k-points) to 39 s (365 irreducible k-points) on 4 vCPUs (AMD EPYC), summing to 1.7 min.", "BoltzTraP2, band interpolation and search for valleys (36 atoms, 38 bands, 142 irreducible k-points): 2 s on 4 vCPUs (Intel Xeon).", "Together these used 3.2 vCPU-hours."]}}